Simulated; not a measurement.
{"material": "amorphous Al₇₀Si₃₀ oxynitride with 25% N", "nominal_atomic_percent": {"Al": 28.38, "N": 14.86, "O": 44.59, "Si": 12.16}, "how_its_cells_were_made": "The learned potential PET-MAD-S 1.6 cooled 6 melts of about 101 atoms (starting temperature 3800 to 4100 K) at 83 to 90 K/ps, with its pressure corrected to DFT's, to 45% of their starting temperature, and then to 300 K in a few ps. VASP, in r²SCAN+rVV10 without spin, then relaxed each glass's atoms and volume at 0 K. Springs kept the hot anions from pairing. So fast a quench leaves more disorder than a real glass has, and the composition may really crystallise or unmix.", "cell": "Number 6 of 6. One cell's values scatter about the glass's.", "atoms_in_the_cell": {"Al": 29, "N": 15, "O": 45, "Si": 12}, "structure": {"method": "A learned potential's quench, last relaxed in r²SCAN+rVV10 by our DFT code.", "cubic_cell_side_angstrom": 10.446, "positions_angstrom": {"Al": [[3.44, 10.05, 5.79], [8.26, 3.9, 3.37], [4.53, 5.53, 1.32], [6.37, 6.61, 3.8], [0.46, 10.4, 6.71], [1.39, 7.59, 5.52], [2.77, 0.1, 0.79], [10.09, 6.59, 2.7], [7.26, 6.85, 7.85], [5.05, 4.37, 4.44], [7.87, 1.68, 0.52], [7.29, 0.92, 2.95], [1.06, 9.38, 3.67], [5.77, 3.06, 1.56], [2.74, 3.89, 2.91], [2.69, 2.79, 5.87], [5.77, 9.17, 7.71], [2.8, 9.91, 8.72], [10.15, 0.39, 1.73], [9.73, 3.82, 9.74], [5.43, 1.5, 6.76], [2.34, 5.33, 7.81], [0.34, 3.08, 6.88], [0.59, 8.3, 0.45], [4.41, 6.86, 6.22], [7.11, 4.72, 9.79], [8.42, 1.83, 8.18], [9.15, 6.43, 10.29], [4.94, 1.55, 9.43]], "N": [[8.32, 0.01, 1.7], [0.34, 6.54, 0.91], [5.34, 9.94, 6.06], [7.35, 2.62, 2.26], [2.32, 6.15, 9.43], [1.06, 1.94, 5.61], [3.96, 9.27, 1.69], [5.65, 0.2, 3.44], [9.05, 2.49, 4.42], [4.03, 5.41, 7.24], [2.11, 8.9, 10.08], [0.97, 3.87, 0.08], [1.14, 2.95, 2.84], [2.79, 5.22, 1.65], [9.21, 8.5, 10.33]], "O": [[4.95, 2.85, 8.22], [7.8, 2.95, 9.5], [2.89, 10.02, 4.04], [9.36, 0.89, 6.69], [5.69, 4.49, 0.42], [5.61, 0.43, 8.3], [9.99, 2.64, 8.39], [6.74, 8.21, 4.33], [7.73, 0.19, 4.69], [1.0, 6.38, 6.79], [4.44, 7.13, 0.17], [9.63, 2.13, 0.98], [6.61, 4.92, 8.0], [4.05, 8.6, 8.54], [3.09, 8.03, 5.87], [3.81, 1.46, 6.03], [10.22, 9.49, 8.09], [7.51, 8.82, 8.18], [6.56, 8.7, 0.83], [1.21, 1.03, 0.83], [9.49, 5.11, 3.23], [3.38, 0.81, 9.7], [5.83, 7.48, 7.06], [4.67, 3.87, 2.7], [8.6, 7.61, 2.28], [4.9, 6.14, 4.71], [7.26, 1.89, 6.71], [0.18, 0.56, 3.47], [3.19, 3.92, 4.63], [5.48, 6.81, 2.25], [3.49, 1.28, 2.05], [7.49, 6.52, 9.58], [0.88, 7.44, 3.81], [6.84, 4.9, 3.89], [9.92, 5.48, 8.77], [0.64, 9.22, 5.42], [0.61, 9.26, 1.93], [5.49, 3.5, 5.93], [1.95, 3.68, 7.3], [5.9, 1.69, 0.41], [8.69, 6.78, 6.84], [8.64, 4.79, 0.36], [2.21, 10.27, 7.16], [8.37, 0.52, 9.39], [9.81, 4.4, 6.36]], "Si": [[9.89, 5.78, 7.14], [6.27, 9.69, 4.7], [5.23, 4.27, 7.39], [4.09, 0.02, 2.88], [8.14, 8.8, 1.27], [8.37, 1.46, 5.54], [0.77, 2.64, 1.19], [0.3, 2.11, 4.1], [3.18, 7.59, 9.63], [1.61, 5.42, 0.45], [5.13, 8.16, 1.31], [8.84, 9.44, 8.92]]}}, "density": {"method": "The volume that VASP's r²SCAN+rVV10 gave after the learned potential's quench.", "known_error": "It was 4% from the measured density (root mean square) in 45 oxide glasses and dense films.", "g_per_cm3": 2.99}, "thermal_conductivity": {"method": "Calculated by the harmonic theory of Allen and Feldman, in r²SCAN+rVV10 without spin, by our plane-wave PAW DFT code. That relaxed the cell's atoms again at its volume, to 0.003 eV/Å, and found its force constants by perturbation theory, at 500 eV and Γ. They were interpolated to 4×4×4 wavevectors, with the long-ranged forces of the Born charges. A mode's diffusivity sums its couplings to the others by the heat flux, and we gave that sum's delta function a Gaussian's standard deviation of 1.6 meV, which is four spacings of the lower half of the modes. The modes have Bose–Einstein statistics, and the structure is frozen at every temperature. Anharmonicity, the long free paths of sound waves, any electrons' heat and a film's interfaces are left out.", "known_error": "It usually reads low, and it failed its check on films. For about 55 bulk oxide glasses at room temperature, it gave a median 0.8 of the measured value, and 0.65 to 1.1 for eight in ten. About a quarter of those were measured as diffusivities, which we multiplied by our own heat capacities. For 19 oxide and nitride films the median was 0.8 too, but that range was 0.5 to 1.6, and it predicted the changes between one laboratory's films no better than assuming none. In–Zn and In–Ga–Zn oxides read 0.45 to 0.75, and no oxide of Hf or Zr could be checked. Other temperatures are nearly unchecked, and the cold values can be much lower still, as Si₃N₄'s was at 100 K.", "cautions": ["Some of these results are doubtful; see the notes after them."], "at_300_k_w_per_m_k": 1.32, "along_x_y_and_z_at_300_k_w_per_m_k": [1.33, 1.35, 1.27], "by_temperature_w_per_m_k": {"100 K": 0.502, "150 K": 0.796, "200 K": 1.02, "250 K": 1.19, "300 K": 1.32, "400 K": 1.48, "500 K": 1.58, "600 K": 1.64}, "notes_on_the_results": {"cautions": ["In this cell, halving or doubling the Gaussian changes the value at 100 K by 12%."]}}, "dielectric_response": {"method": "Perturbation theory in r²SCAN+rVV10 by our DFT code, on a shifted 2×2×2 mesh, with the ions' part from the harmonic modes at Γ. One soft mode can dominate that part in a cell.", "known_error": "These weren't themselves checked against measurements. In 356 oxide cells both constants were a median 2% above those of a method in VASP, whose static constant erred by about 25% against measured oxides. That one was 1.6 to 1.8 times too high for five of nine films with much La or Zr, and only 0.4 to 0.6 of the four highest measured constants, those of Nb₂O₅, SrTa₂O₆, LaLuO₃ and a bismuth borate.", "electronic_dielectric_constant": 3.01, "static_dielectric_constant": 7.74, "mean_born_charges_e": {"Al": 2.77, "N": -2.19, "O": -1.88, "Si": 3.08}}, "run_times": ["r²SCAN+rVV10 relaxation, perturbation theory with a field and Allen–Feldman sums in our DFT code (101 atoms): 402 s on 16 vCPUs (AMD EPYC)."]}